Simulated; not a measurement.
{"stack": "amorphous Al₂O₃ between W(110) electrodes", "model": "The clean cell has 245 atoms and an area of 114 Å², with sides of 10.4 and 11.0 Å. It repeats the electrode and the oxide with no vacuum, so it's a shorted capacitor with two interfaces, whose outer planes of metal are 18.2 Å apart. The electrode is 5 atomic planes of bcc W(110). It has r²SCAN's lattice. The oxide has its exact formula, with no further oxygen for the electrode. So thin a glass lies partly in layers along the electrodes. The learned potential PET-MAD melted the oxide and cooled it over 19 ps to its bulk's density, with springs that kept the electrode whole and the layers from mixing. r²SCAN took the lowest of 3 such stacks, tried 42 local disturbances on it (none of the last round lowered it by over 0.06 eV), and relaxed its atoms and period. It is one model, and a real interface has many structures. A barrier comes from a straight line through the oxide's inner potentials, extended towards the metal, though in a glass they can bend. ", "method": "Plane-wave PAW DFT, with waves that fade out about a cutoff of 510 eV and end at 561, a shifted 2×2×1 k-mesh and 0.2 eV of Gaussian smearing, extrapolated to none. The meta-GGA r²SCAN relaxed all the atoms. The screened hybrid HSE06, the meta-GGA LAK and the GGA PBEsol are single points on its structures. Each functional's last run had a search for lower electronic states, and a free spin unless a note says otherwise. A hybrid gives the oxide the widest gap of these, and is the least suited to the metal. The edges of amorphous Al₂O₃ are the mean highest filled and lowest empty levels of 6 bulk cells of about 110 atoms. They lie in its bands' tails, lack spin–orbit coupling, and in HSE06 scatter by 0.16 and 0.10 eV. Learned potentials quenched those cells, which were picked from more for a low energy and a wide gap, and DFT relaxed them. The edges are lined up by the potential at the oxide's inner atoms, and followed along its slope to 2 Å from the metal's outer plane.", "known_errors": "Against 10 measured barriers for electrons, in stacks with stoichiometric interfaces, HSE06 was 1.34 eV off on average (42% of their size), mostly too low. That failed our check, as it did no better between like cases than predicting no change. Against 8 measured barriers for electrons, in stacks with oxidised interfaces, HSE06 was 0.80 eV off on average (25% of their size), mostly too low. That failed our check, as it did no better between like cases than predicting no change. A defect's shift of the barrier had the measured sign in 9 of 9 cases in HSE06, as a median over sites, though 7 of those medians were under 0.1 eV. No formation energy or size of a shift was checked.", "barriers_from_the_fermi_level_eV": {"interface 1": {"electrons": {"HSE06": 1.47, "LAK": 1.2, "r²SCAN": 1.14, "PBEsol": 0.75}, "holes": {"HSE06": 3.97, "LAK": 3.28, "r²SCAN": 3.23, "PBEsol": 2.87}}, "interface 2": {"electrons": {"HSE06": 1.46, "LAK": 1.17, "r²SCAN": 1.12, "PBEsol": 0.73}, "holes": {"HSE06": 3.98, "LAK": 3.31, "r²SCAN": 3.25, "PBEsol": 2.88}}}, "rise_of_an_electron's_energy_towards_interface_2_eV_per_nm": {"HSE06": {"amorphous Al₂O₃": -0.01}, "LAK": {"amorphous Al₂O₃": -0.02}, "r²SCAN": {"amorphous Al₂O₃": -0.01}, "PBEsol": {"amorphous Al₂O₃": -0.01}}, "bader_electrons_gained_by_the_electrode_per_nm2_of_interface": {"HSE06": -1.23, "LAK": -1.08, "r²SCAN": -1.1, "PBEsol": -1.3}, "states_at_the_fermi_level_per_eV_and_oxide_atom_by_distance_from_interface_1": {"HSE06": {"3 Å": 0.078, "5 Å": 0.004, "7 Å": 0.0, "9 Å": 0.0, "11 Å": 0.0, "14 Å": 0.002, "16 Å": 0.075}, "LAK": {"3 Å": 0.091, "5 Å": 0.005, "7 Å": 0.0, "9 Å": 0.0, "11 Å": 0.0, "14 Å": 0.004, "16 Å": 0.089}, "r²SCAN": {"3 Å": 0.096, "5 Å": 0.005, "7 Å": 0.0, "9 Å": 0.0, "11 Å": 0.0, "14 Å": 0.004, "16 Å": 0.094}, "PBEsol": {"3 Å": 0.111, "5 Å": 0.007, "7 Å": 0.0, "9 Å": 0.0, "11 Å": 0.0, "14 Å": 0.005, "16 Å": 0.108}}, "bonds_from_the_electrode_to_the_oxide_in_r²SCAN": {"interface 1": {"W–Al": {"per_nm2": 12.3, "mean_angstrom": 2.89}, "W–O": {"per_nm2": 13.2, "mean_angstrom": 2.16}}, "interface 2": {"W–Al": {"per_nm2": 8.8, "mean_angstrom": 2.79}, "W–O": {"per_nm2": 13.2, "mean_angstrom": 2.18}}}, "structure_in_r²SCAN": {"lattice_angstrom": [[10.39, 0.0, 0.0], [-0.967, 10.935, 0.0], [0.38, 0.962, 27.178]], "atoms_angstrom": ["W 5.89 18.04 0.10", "W 3.16 18.68 0.00", "W 0.39 19.45 0.11", "W 6.06 15.36 0.01", "W 3.40 15.95 0.17", "W 0.73 16.61 -0.07", "W -1.86 17.29 -0.47", "W 6.26 12.61 -0.04", "W 3.69 13.18 -0.01", "W 0.93 13.91 0.06", "W -1.67 14.56 -0.02", "W 6.46 9.86 0.11", "W 3.86 10.45 -0.03", "W 1.14 11.14 0.07", "W -1.37 11.74 0.03", "W -1.19 9.02 0.09", "W 7.02 19.04 2.26", "W 4.33 19.74 2.28", "W 7.26 16.31 2.18", "W 4.60 17.02 2.28", "W 1.93 17.71 2.24", "W -0.73 18.35 2.22", "W 7.50 13.58 2.18", "W 4.85 14.27 2.25", "W 2.16 14.92 2.25", "W -0.51 15.67 2.19", "W 7.73 10.85 2.23", "W 5.06 11.54 2.26", "W 2.44 12.20 2.27", "W -0.24 12.90 2.22", "W 2.66 9.48 2.24", "W -0.01 10.17 2.29", "W 5.79 18.03 4.48", "W 3.13 18.73 4.49", "W 0.47 19.40 4.50", "W 6.05 15.28 4.45", "W 3.37 15.99 4.47", "W 0.71 16.67 4.46", "W -1.94 17.35 4.48", "W 6.29 12.55 4.47", "W 3.62 13.24 4.48", "W 0.95 13.93 4.47", "W -1.70 14.61 4.45", "W 6.52 9.82 4.51", "W 3.86 10.51 4.51", "W 1.20 11.19 4.49", "W -1.46 11.89 4.49", "W -1.22 9.15 4.51", "W 7.01 19.07 6.75", "W 4.36 19.73 6.75", "W 7.23 16.36 6.68", "W 4.58 16.99 6.69", "W 1.91 17.70 6.73", "W -0.75 18.39 6.75", "W 7.50 13.59 6.72", "W 4.83 14.27 6.66", "W 2.18 14.94 6.68", "W -0.49 15.64 6.69", "W 7.74 10.85 6.75", "W 5.10 11.53 6.75", "W 2.41 12.23 6.73", "W -0.22 12.89 6.74", "W 2.64 9.49 6.74", "W 0.01 10.16 6.77", "W 5.83 18.02 8.96", "W 3.11 18.60 8.95", "W 0.56 19.42 9.07", "W 6.03 15.24 8.90", "W 3.35 15.93 8.89", "W 0.77 16.58 8.84", "W -1.89 17.38 8.95", "W 6.24 12.64 8.92", "W 3.60 13.15 8.93", "W 0.96 13.97 8.93", "W -1.75 14.69 8.81", "W 6.54 9.76 9.02", "W 3.85 10.46 8.92", "W 1.30 11.09 9.02", "W -1.45 11.81 8.93", "W -1.23 9.19 9.03", "O 8.92 1.90 23.47", "O 3.56 3.42 16.73", "O -1.89 4.04 25.71", "O 0.21 2.50 10.12", "O 7.15 0.03 16.73", "O 9.42 4.08 12.17", "O 6.11 1.22 14.58", "O -1.56 -1.19 25.84", "Al 5.36 2.63 13.69", "Al 8.90 2.17 20.14", "Al 12.27 -2.39 14.28", "O 0.06 -3.42 22.16", "Al 7.06 4.27 15.81", "O 5.87 -2.59 16.65", "O 1.56 6.72 23.16", "Al 5.08 1.98 24.82", "O 6.34 2.17 12.19", "O -0.35 8.34 19.32", "O 7.30 11.50 10.37", "O -1.77 0.56 21.19", "O 9.92 1.30 12.50", "Al 12.38 10.08 11.63", "O -1.79 9.30 11.29", "Al 2.76 -5.25 24.67", "Al 6.12 0.47 11.60", "Al 0.75 3.76 20.44", "O 2.60 -2.37 12.62", "Al 2.16 7.07 11.59", "O 1.91 2.59 19.29", "Al 5.12 -5.98 15.84", "O 4.97 0.18 25.06", "O 2.79 -0.19 19.15", "Al 10.09 -4.62 15.80", "Al 7.26 -3.69 15.99", "O 0.54 -5.83 14.68", "O 6.59 2.79 16.75", "O 1.76 3.20 12.32", "O -4.37 -0.96 10.46", "Al 13.13 7.62 22.06", "Al 2.38 -2.04 19.20", "O 5.86 -4.31 14.75", "Al 7.41 1.37 22.36", "O 6.08 -2.26 24.81", "O 2.14 3.88 21.61", "O 10.63 -3.31 24.86", "Al 0.63 -5.38 12.97", "Al 6.94 5.80 18.20", "O 7.32 -0.46 12.64", "O 3.63 0.77 21.32", "Al 7.25 -0.46 20.24", "Al 10.28 0.92 22.34", "O 11.47 0.04 21.26", "O 11.50 -4.71 17.15", "O 6.05 0.74 21.09", "Al 2.57 2.66 15.37", "Al 8.91 8.53 23.54", "Al 8.79 -3.22 11.28", "O 3.08 -3.22 15.28", "O 9.74 -4.47 12.15", "O 3.53 4.69 19.27", "Al 10.89 -7.60 15.05", "Al 4.75 1.89 22.16", "O 4.76 2.02 18.90", "O 12.40 1.25 16.69", "O 0.33 3.44 16.70", "Al 2.08 3.24 23.30", "O 15.65 -1.64 14.10", "Al 8.71 0.15 24.51", "O 4.90 3.57 21.42", "Al 6.43 2.57 18.44", "Al 10.54 -3.87 20.45", "O 6.37 5.01 12.11", "Al 5.29 6.42 11.13", "O -0.40 -0.62 23.47", "O 10.39 2.34 21.15", "Al 5.78 7.10 25.28", "O 6.64 4.23 19.14", "Al 3.39 3.11 18.45", "O 7.69 2.95 21.28", "O 4.44 0.21 12.37", "Al 8.12 4.97 11.17", "O 3.68 1.73 14.24", "Al 4.70 0.13 14.40", "O 11.56 1.69 23.48", "Al 0.76 0.54 13.74", "O 9.78 3.74 19.22", "Al 12.09 7.20 17.05", "O 7.89 -2.32 14.90", "O 7.70 7.30 17.15", "Al 0.13 2.77 11.84", "O 7.35 -0.24 23.41", "O 6.45 -4.18 19.02", "Al 3.42 9.52 24.44", "O 8.42 -4.94 14.91", "O 3.86 8.82 22.81", "O 11.26 2.18 14.60", "Al 8.70 0.12 17.75", "Al 11.31 -5.01 22.69", "O 8.34 -1.18 18.99", "O 4.21 -4.79 16.91", "O 10.34 0.89 18.66", "Al 6.52 4.15 20.90", "O 8.19 3.09 14.91", "O 8.34 4.94 17.06", "Al 12.71 0.83 24.58", "Al 7.46 1.56 15.74", "Al 6.15 5.84 13.67", "Al 3.05 1.88 12.20", "O 3.30 -3.55 18.82", "Al 5.76 -0.90 17.21", "O 3.72 6.11 12.13", "Al 0.37 1.72 17.14", "Al 3.55 11.38 19.77", "O -4.63 5.71 24.08", "O 5.63 -0.68 18.98", "Al 5.68 3.48 11.12", "Al -1.18 3.65 24.07", "Al 4.81 -2.95 15.24", "O 7.05 -8.83 23.34", "O -2.43 6.98 19.61", "Al 3.58 4.73 21.07", "O 4.68 -4.50 21.25", "O 14.27 -6.58 14.59", "Al 6.90 -1.93 13.49", "Al 8.14 -4.86 23.12", "O 8.66 5.15 23.21", "O 7.77 1.49 18.89", "O -7.60 8.54 25.84", "O 6.81 -5.47 16.77", "O 12.70 -5.09 12.67", "O 8.76 9.67 16.92", "Al 2.78 4.64 12.83", "Al 6.71 -1.88 23.06", "O 0.81 6.85 10.29", "Al 11.79 0.90 19.73", "Al 9.94 4.62 17.73", "Al 4.55 4.72 25.06", "Al -1.38 -0.16 12.12", "Al 9.52 -1.72 15.22", "O 2.94 1.83 10.32", "O 9.21 1.28 16.40", "O 4.33 -0.35 16.19", "O 7.19 -3.45 12.55", "Al 12.95 -0.44 16.49", "O 5.63 4.18 14.58", "O 2.80 -2.13 21.06", "Al 2.60 -0.57 21.91", "O 10.91 4.39 23.76", "O 3.07 4.58 24.05", "O 2.81 -0.67 23.67", "O -0.58 -0.65 13.87", "O 4.21 3.35 12.35", "O -1.77 1.31 25.92", "O 3.59 2.08 23.63", "Al 3.77 6.36 18.65", "O 6.10 8.87 21.22", "O 6.60 5.84 21.48", "Al 8.48 8.52 18.31", "O 11.47 -5.37 20.91", "O 2.25 -1.94 17.34", "Al 7.29 -3.64 20.45", "O 10.70 -3.09 14.92", "O 1.87 -0.69 14.83", "O 1.97 0.43 12.43", "O 7.19 7.85 23.46"]}, "run_times": ["relaxation with r²SCAN (245 atoms): 70 s on 16 vCPUs (AMD EPYC).", "single point with r²SCAN (245 atoms): 321 s on 32 vCPUs (AMD EPYC).", "single point with HSE06 (245 atoms): 130 s on one H200.", "single point with LAK (245 atoms): 641 s on 32 vCPUs (AMD EPYC).", "single point with PBEsol (245 atoms): 184 s on 32 vCPUs (AMD EPYC)."]}